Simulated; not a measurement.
{"formula": "SrCdMnF6", "space_group": "P4_2nm", "property": "effective masses", "method": {"name": "r²SCAN+U without spin–orbit coupling or phonons, as the bare bands' conductivity masses, averaged over each edge's carriers at 300 K", "program": "The DFT code and BoltzTraP2 26.3.1"}, "notes": ["A carrier's mass is the harmonic mean over directions.", "The distance to the next band is the least at one k-point, among the states within 0.1 eV of the edge.", "A density-of-states mass is that of one band with both spins which would hold as many carriers.", "The moments are held in their order, which a real crystal may have lost at 300 K. Another order, even of nearly the same energy, can halve or double a heavy mass.", "These masses can depend strongly on the U, and with the same U two codes differed by a quarter in one of our tests. Real carriers in such a crystal may hop as small polarons, which are left out.", "Coordinates of k are in the reciprocal axes of the conventional cell.", "The remaining notes are on the crystal's structure and ground state.", "In our tests on five chlorides and bromides, the gap in r²SCAN with a U was up to 1.5 eV too narrow. We have tested no fluoride, whose gap may be several eV too narrow.", "r²SCAN+U can choose the wrong magnetic order, or give one to a crystal that really has none."], "caution": "Some of these results are doubtful; see the notes after them.", "values": {"electron_mass_mₑ": 0.55, "electron_masses_by_direction_mₑ": {"in the ab plane": 0.56, "along c": 0.53}, "electron_density_of_states_mass_mₑ": 0.34, "effective_density_of_conduction_states_at_300_K_per_cm3": 5e+18, "conduction_bottom_at": "Γ", "distance_to_the_next_conduction_band_of_its_spin_eV": 1.21, "distance_to_the_conduction_bottom_of_the_other_spin_eV": 0.27, "hole_mass_mₑ": 7.4, "hole_masses_by_direction_mₑ": {"in the ab plane": 5.2, "along c": 45}, "hole_density_of_states_mass_mₑ": 13, "effective_density_of_valence_states_at_300_K_per_cm3": 1.1e+21, "valence_top_at": "near k = (0.29, 0.12, 0.04)", "distance_to_the_next_valence_band_of_its_spin_eV": 0.0, "distance_to_the_valence_top_of_the_other_spin_eV": 2.6}, "structure": {"cell": {"a": 5.179, "c": 10.592}, "sites": [["Sr", "2a", 0, 0, 0], ["Cd", "2a", 0, 0, 0.3315], ["Mn", "2a", 0, 0, 0.6668], ["F", "4c", 0.1768, 0.1768, 0.5057], ["F", "4c", 0.1968, 0.1968, 0.8163], ["F", "4c", 0.2104, 0.2104, 0.1764]], "relaxed_in": "r²SCAN+U (U = 1.7 eV on Mn)", "starting_structure": "a calculated one from the Alexandria database"}, "ground_state": {"method": "r²SCAN+U", "program": "dft", "energy_above_hull_meV_per_atom": 71, "magnetic_order": "ferromagnetic", "kind_of_order_is_decided_in_this_method": false}, "notes_on_the_results": {"notes": ["The remaining notes are on the crystal's structure and ground state.", "The magnetic order is undecided, since the lowest states are too close to rank with confidence.", "The gap depends on the order: in r²SCAN+U and on the same k-points, another state, with opposed spins and no net moment, has a gap that is 0.18 eV wider."], "on_the_method": {"known_error": "We have no test on magnets or on bands as narrow as its holes', whose masses depend strongly on the functional and the U, and whose real carriers often hop as small polarons."}}, "run_times": {"this_property": ["r²SCAN+U single point with band energies, 5 runs (18 atoms, 128 k-points, spin-polarised): from 26 s (bands at 30 k-points) to 80 s (bands at 320 k-points) on 16 vCPUs, summing to 4.8 min.", "r²SCAN+U single point with band energies (18 atoms, 128 k-points, bands at 1 k-point, spin-polarised): 57 s on 4 vCPUs (Intel Xeon).", "BoltzTraP2, band interpolation and Boltzmann transport (18 atoms, 6 bands, 357 irreducible k-points): 3 s on 4 vCPUs (AMD EPYC).", "Together these used 80 vCPU-minutes."]}}